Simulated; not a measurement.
{"material": "amorphous Ge₃₁Se₅₂Te₁₇", "nominal_atomic_percent": {"Ge": 31.0, "Se": 52.0, "Te": 17.0}, "how_its_cells_were_made": "A learned potential (a NEP) cooled 6 melts of about 100 atoms (starting temperature 1200 K) at 0.7 K/ps, under 0.3 GPa, and another, PET-MAD, annealed them. VASP, in r²SCAN+rVV10 without spin, then relaxed each glass's atoms and volume at 0 K. The melts were cooled under a load, which was chosen to bring six trial glasses near their measured densities. So fast a quench leaves more disorder than a real glass has, and the composition may really crystallise or unmix.", "cell": "Number 1 of 6. One cell's values scatter about the glass's.", "atoms_in_the_cell": {"Ge": 31, "Se": 52, "Te": 17}, "structure": {"method": "A learned potential's quench, last relaxed in r²SCAN+rVV10 by our DFT code.", "cubic_cell_side_angstrom": 14.681, "positions_angstrom": {"Ge": [[7.69, 12.77, 2.68], [0.63, 0.9, 1.22], [2.15, 2.08, 3.81], [0.4, 0.48, 9.21], [7.98, 2.92, 12.83], [6.14, 7.6, 10.26], [4.46, 13.78, 3.84], [1.83, 3.94, 0.44], [13.56, 5.93, 6.39], [13.95, 10.93, 2.85], [9.46, 2.51, 5.63], [5.44, 1.19, 10.57], [6.51, 10.74, 11.43], [6.86, 10.51, 1.92], [11.13, 4.87, 3.57], [9.82, 9.27, 9.41], [14.04, 3.86, 10.3], [12.95, 7.51, 3.6], [11.59, 1.54, 9.14], [11.43, 3.27, 12.6], [4.32, 3.19, 12.4], [0.48, 10.0, 11.99], [3.14, 14.04, 8.24], [6.04, 8.51, 3.12], [0.39, 7.19, 9.35], [3.65, 5.71, 4.73], [12.12, 10.45, 11.97], [7.61, 5.38, 4.23], [3.77, 7.34, 8.28], [8.87, 11.79, 14.09], [3.08, 10.75, 2.43]], "Se": [[1.02, 9.82, 1.67], [5.94, 14.3, 2.07], [8.63, 4.63, 6.26], [11.61, 2.76, 4.58], [10.09, 10.95, 5.63], [2.4, 4.44, 12.88], [1.72, 8.53, 7.92], [11.42, 1.16, 11.48], [8.87, 1.59, 14.59], [12.87, 7.2, 8.54], [7.52, 7.71, 4.78], [4.12, 0.83, 12.55], [1.7, 13.32, 9.98], [13.06, 12.91, 1.75], [4.17, 5.34, 7.14], [6.8, 12.47, 13.04], [6.09, 4.12, 13.65], [0.19, 0.76, 3.56], [2.95, 1.92, 1.38], [3.97, 6.75, 10.61], [13.58, 10.02, 13.78], [14.37, 2.84, 0.23], [9.46, 13.23, 1.2], [8.55, 9.67, 0.42], [1.6, 4.16, 4.57], [1.87, 1.25, 7.5], [13.77, 11.04, 10.34], [9.16, 7.3, 8.25], [11.28, 6.67, 5.19], [5.46, 14.38, 8.76], [2.41, 11.14, 12.69], [0.1, 7.71, 5.01], [4.7, 3.39, 10.07], [0.36, 1.87, 11.1], [9.08, 4.92, 2.4], [13.0, 14.51, 8.29], [7.78, 1.45, 4.35], [7.06, 8.57, 12.22], [5.44, 12.52, 5.63], [12.14, 9.41, 2.46], [12.88, 5.58, 2.15], [10.82, 8.55, 11.46], [2.38, 12.89, 3.15], [7.72, 1.17, 11.21], [12.29, 3.73, 8.68], [1.17, 4.94, 9.23], [3.97, 1.14, 4.97], [13.16, 4.9, 12.25], [0.69, 7.66, 11.65], [9.53, 4.54, 12.08], [5.87, 6.92, 1.32], [2.06, 5.94, 1.7]], "Te": [[11.54, 9.67, 7.41], [5.67, 9.22, 8.2], [9.34, 1.2, 7.87], [11.75, 12.83, 5.0], [14.12, 11.48, 5.37], [0.09, 13.38, 14.63], [8.58, 13.69, 4.99], [11.22, 2.47, 0.41], [4.76, 10.97, 0.46], [3.62, 7.44, 0.33], [8.14, 11.29, 9.41], [10.72, 12.55, 12.45], [5.53, 3.95, 3.83], [7.59, 5.69, 9.49], [3.24, 11.94, 6.73], [3.81, 9.06, 4.28], [4.03, 10.64, 10.49]]}}, "density": {"method": "The volume that VASP's r²SCAN+rVV10 gave after the learned potential's quench.", "known_error": "It was about 4% under the measured density in 32 chalcogenide glasses and films.", "g_per_cm3": 4.48}, "thermal_conductivity": {"method": "Calculated by the harmonic theory of Allen and Feldman, in r²SCAN+rVV10 without spin, by our plane-wave PAW DFT code. That relaxed the cell's atoms again at its volume, to 0.003 eV/Å, and found its force constants by perturbation theory, at 300 eV and Γ. They were interpolated to 4×4×4 wavevectors, with the long-ranged forces of the Born charges. A mode's diffusivity sums its couplings to the others by the heat flux, and we gave that sum's delta function a Gaussian's standard deviation of 0.37 meV, which is four spacings of the lower half of the modes. The modes have Bose–Einstein statistics, and the structure is frozen at every temperature. Anharmonicity, the long free paths of sound waves, any electrons' heat and a film's interfaces are left out.", "known_error": "It usually reads low, and it failed its check on changes. For about 35 chalcogenide glasses and films at room temperature, it gave a median of about 0.75 of the measured value, and 0.6 to 1.15 for eight in ten. Most bulk selenides read about 0.7, as did Ge₂Sb₂Te₅, the best-measured film, while one laboratory's films and two Te-rich glasses mostly read high. It followed the changes among bulk Ge–Ga–Se glasses, but among like tellurides it did worse than assuming none. Other temperatures are unchecked, and many such glasses soften or crystallise below 600 K.", "at_300_k_w_per_m_k": 0.141, "along_x_y_and_z_at_300_k_w_per_m_k": [0.176, 0.133, 0.114], "by_temperature_w_per_m_k": {"100 K": 0.127, "150 K": 0.134, "200 K": 0.138, "250 K": 0.14, "300 K": 0.141, "400 K": 0.142, "500 K": 0.142, "600 K": 0.143}}, "dielectric_response": {"method": "Perturbation theory in r²SCAN+rVV10 by our DFT code, on one shifted k-point, with the ions' part from the harmonic modes at Γ. One soft mode can dominate that part in a cell.", "known_error": "These weren't checked against measurements, and defect levels in a quenched cell's gap can inflate them. In 99 chalcogenide cells the electronic constant was a median 6% above that of a method in VASP, and the static one 9%. In this cell, the program warned that the k-points may be too few for this response.", "electronic_dielectric_constant": 7.77, "static_dielectric_constant": 11.3, "mean_born_charges_e": {"Ge": 2.31, "Se": -1.3, "Te": -0.23}}, "run_times": ["r²SCAN+rVV10 relaxation, perturbation theory with a field and Allen–Feldman sums in our DFT code (100 atoms): 1,142 s on 16 vCPUs (AMD EPYC)."]}